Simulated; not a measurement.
{"formula": "Hf4GaC2Te", "space_group": "P-6m2", "property": "Bader charges", "method": {"name": "r²SCAN, with Bader's analysis of the density", "program": "our DFT code", "known_error": "In our tests on over 100 crystals, our DFT code's and VASP's mean charges of an element differed by 0.01 e in the median, and by about 0.3 e at most, in perchlorates, where our DFT code's match a calculation with all the electrons."}, "notes": ["A Bader charge is not an oxidation state: in a salt it's usually smaller, and in an alloy it also counts how the atoms share the space.", "Our own script averages the atoms' charges, and gives any maximum of the density on a bond between two like atoms of a non-metal or metalloid to those atoms.", "Electrons between the atoms, as in an electride, count as an atom's unless the density has a maximum there.", "The values leave out spin–orbit coupling."], "values": {"mean_charges_e": {"Hf": 1.7, "Ga": -1.11, "C": -2.28, "Te": -1.15}, "mean_basin_volumes_Å3": {"Hf": 13.5, "Ga": 24.9, "C": 14.7, "Te": 26.6}}, "structure": {"cell": {"a": 3.394, "c": 13.525}, "sites": [["Hf", "2g", 0, 0, 0.3406], ["Hf", "2h", "1/3", "2/3", 0.1624], ["Ga", "1a", 0, 0, 0], ["C", "2i", "2/3", "1/3", 0.2516], ["Te", "1d", "1/3", "2/3", 0.5]], "relaxed_in": "r²SCAN", "starting_structure": "a calculated one from the Open Quantum Materials Database"}, "ground_state": {"method": "r²SCAN", "program": "our DFT code", "energy_above_hull_meV_per_atom": 67, "magnetic_order": "none"}, "run_times": {"this_property": ["Our DFT code, r²SCAN single point with Bader charges (8 atoms, 900 k-points): 46 s on 4 vCPUs (AMD EPYC)."]}}